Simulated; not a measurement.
{"formula": "CaSi2B2O8", "space_group": "P-1", "property": "relaxed structure and formation energy", "method": {"name": "r²SCAN", "program": "dft", "known_error": "On oxides and halides in our tests, it missed measured formation enthalpies by 0.07 eV per atom and volumes by 1% on average. Its competing phases and elements may have used any of our builds. Put on one zero, their energies agreed within 0.13 meV per atom in nine of ten, but about one magnetic run in fifty ended in another state."}, "notes": ["A learned potential took the relaxation's first steps, and DFT finished it. No distortion of lower symmetry was looked for, except any that an order of spins or orbitals brings, so the crystal may be unstable against one.", "The hull is built from a list of measured and predicted phases of these elements, in the same method. Most of those were relaxed by a learned potential and then loosely by DFT, which in a few left the potential's cell as it was.", "A label such as Si1 counts that element's sites, in the structure's order.", "The gap in r²SCAN is typically 20 to 30% too narrow, by our tests."], "values": {"formation_energy_eV_per_atom": -2.828, "energy_above_hull_meV_per_atom": 159, "cohesive_energy_eV_per_atom": 6.41, "band_gap_eV": 6.74, "gap_is_direct": false, "least_direct_gap_eV": 7.09, "density_g_per_cm3": 3.77, "volume_Å3_per_atom": 8.33, "magnetic_order": "none", "dimensions_of_bonding": 3, "is_polar": false, "nearest_neighbours_Å": {"B–O": 1.41, "Si–O": 1.66, "Ca–O": 2.39}, "neighbours": {"Ca": "12 O at 2.39 to 2.91 Å [CaO₁₂ cuboctahedron; 2 more O at 3.42 to 3.46 Å]", "Si1": "6 O at 1.66 to 1.98 Å [SiO₆ octahedron, uneven bonds, angles 79 to 97°]", "Si2": "6 O at 1.72 to 1.93 Å [SiO₆ octahedron, uneven bonds, angles 80 to 102°]", "B1 and B2": "4 O at 1.41 to 1.66 Å", "O1 and O2": "1 B at 1.44 to 1.48 Å, 1 Si at 1.66 to 1.73 Å (B–O–Si 126 to 131°) and 2 Ca at 2.46 to 2.81 Å", "O3": "2 B at 1.44 and 1.47 Å (115° apart) and 2 Ca at 2.39 and 2.71 Å", "O4, O7 and O8": "1 B at 1.50 to 1.66 Å, 2 Si at 1.72 to 1.98 Å and 1 Ca at 2.52 to 2.59 Å", "O5": "1 B at 1.41 Å, 1 Si at 1.67 Å (B–O–Si 136°) and 2 Ca at 2.56 and 2.91 Å", "O6": "3 Si (1 at 1.75, 1 at 1.78 and 1 at 1.81 Å) and 1 Ca at 2.76 Å"}, "shortest_distances_of_other_pairs_Å": {"Si–Si": 2.72, "Ca–B": 2.86, "Ca–Si": 3.12}, "lowest_mixture_of_other_formulas": [{"formula": "CaB2O4", "space_group": "Pccn", "share_of_atoms": 0.538, "formation_energy_eV_per_atom": -2.935, "structure_is_from": "the Materials Project"}, {"formula": "SiO2", "space_group": "P3_221", "share_of_atoms": 0.462, "formation_energy_eV_per_atom": -3.021, "structure_is_from": "the Materials Project"}], "energy_above_that_mixture_meV_per_atom": 146}, "measured": ["Measured on CaSi2B2O8 (danburite, Pnma): density 3 g/cm³ (298 K).", "Measured on CaB2Si2O8 (danburite, Pnma): density 2.992 g/cm³ (298 K, X-ray diffraction).", "Measured on CaB2Si2O8 (danburite, Pnma): density 3 g/cm³ (298 K, specific gravity).", "Measured on CaSi2B2O8 (Pnma): volume 10.45 Å³/atom (298 K, diffraction).", "Measured on CaSi2B2O8 (Pnma): volume 10.46 Å³/atom (diffraction)."], "structure": {"cell": {"a": 5.65, "b": 5.676, "c": 7.011, "alpha": 104.13, "beta": 90.91, "gamma": 95.82}, "sites": [["Ca", "2i", 0.0822, 0.3171, 0.2211], ["Si", "2i", 0.3152, 0.8254, 0.5109], ["Si", "2i", 0.4344, 0.9054, 0.1564], ["B", "2i", 0.0576, 0.2036, 0.7691], ["B", "2i", 0.3829, 0.5268, 0.7759], ["O", "2i", 0.0406, 0.7621, 0.4113], ["O", "2i", 0.1295, 0.8798, 0.109], ["O", "2i", 0.1906, 0.4353, 0.8792], ["O", "2i", 0.2422, 0.0202, 0.7376], ["O", "2i", 0.3014, 0.5797, 0.6021], ["O", "2i", 0.3873, 0.074, 0.3947], ["O", "2i", 0.4276, 0.6434, 0.2571], ["O", "2i", 0.4897, 0.2103, 0.0829]], "relaxed_in": "r²SCAN", "before_relaxation": {"source": "a calculated one from the Materials Cloud three-dimensional crystals database, as copied in the data set Massive Atomic Diversity", "space_group": "P-1", "cell": {"a": 5.647, "b": 5.678, "c": 7.028, "alpha": 104.38, "beta": 90.93, "gamma": 95.8}, "sites": [["Ca", "2i", 0.079, 0.3167, 0.2209], ["Si", "2i", 0.3157, 0.8235, 0.5091], ["Si", "2i", 0.4348, 0.9055, 0.1571], ["B", "2i", 0.0588, 0.2045, 0.7697], ["B", "2i", 0.3841, 0.53, 0.7773], ["O", "2i", 0.0388, 0.7611, 0.4108], ["O", "2i", 0.1283, 0.8802, 0.1085], ["O", "2i", 0.1915, 0.4369, 0.8806], ["O", "2i", 0.2433, 0.0208, 0.7384], ["O", "2i", 0.2995, 0.5786, 0.6022], ["O", "2i", 0.3857, 0.076, 0.3957], ["O", "2i", 0.426, 0.6421, 0.2578], ["O", "2i", 0.4896, 0.2118, 0.084]]}}, "notes_on_the_results": {"notes": ["Through its 12 O, Ca shares faces with 1 Ca and 3 Si, edges with 2 Ca and 5 B, and corners with 6 Si and 3 B. Through its 6 O, Si1 shares faces with 2 Ca, edges with 3 Si, and corners with 2 Ca and 4 B. Through its 6 O, Si2 shares a face with 1 Ca, edges with 3 Si, and corners with 4 Ca and 5 B. Through its 4 O, B1 shares edges with 3 Ca, and corners with 1 Ca, 4 Si and 1 B (B–O–B 115°). Through its 4 O, B2 shares edges with 2 Ca, and corners with 2 Ca, 5 Si and 1 B (B–O–B 115°).", "The formation energy is relative to fcc Ca, diamond Si, α-rhombohedral B and O₂ molecules.", "The crystal lies 159 meV per atom above another structure of this formula, a measured one (COD 9011472) in space group Pnma. That structure has a formation energy of −2.988 eV per atom and 10.5 Å³ per atom, and is listed with 52 atoms in its primitive cell. On its own mesh of k-points, that structure's gap is 6.5 eV in r²SCAN.", "No moments survive from a start with parallel spins.", "The band gap is indirect, from the zone-boundary point k = (0.5, −0.5, 0) to the zone-boundary point k = (0.5, 0, −0.5). The least direct gap lies at a point near k = (0.45, 0.05, −0.51). Here k is in the reciprocal axes of the conventional cell."]}, "run_times": {"relaxation_and_ground_state": ["The learned potential PET-MAD, first guess at the structure, which DFT may not use (26 atoms): 19 s on 4 vCPUs (AMD EPYC).", "r²SCAN single point, 2 runs (26 atoms): 9 s (48 k-points, spin-polarised) and 12 s (196 k-points) on 16 vCPUs (AMD EPYC).", "r²SCAN relaxation (26 atoms, 48 k-points, 7 steps): 12 s on 16 vCPUs (AMD EPYC).", "r²SCAN single point with band energies, 3 runs (26 atoms, 48 k-points): from 7 s (bands at 30 k-points) to 18 s (bands at 162 k-points) on 16 vCPUs (AMD EPYC), summing to 34 s.", "Together these used 19 vCPU-minutes."]}}